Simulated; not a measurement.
{"material": "HfO2 with Si on 6.25% of the cation sites and Sn on 6.25% of the cation sites, stress-free", "series": ["Fluorite oxides with 2 Si on cation sites and 2 Sn on cation sites, in a cell of 32 formula units, stress-free: the host changes", "HfO2 with 2 Si on cation sites and 2 X on cation sites, in a cell of 32 formula units, stress-free: the element X changes", "HfO2 with n Si on cation sites and n Sn on cation sites, in a cell of 32 formula units, stress-free: the number n changes"], "method": "Plane-wave PAW DFT in our DFT code, with static nuclei, in a neutral periodic cell of 32 formula units, Hf28Si2Sn2O64. Structures were searched with the learned potential PET-MAD, which also proposed the steps, and relaxed on r²SCAN+rVV10's forces at the k-point (¼, ¼, ¼). Values in r²SCAN, PBEsol and LDA are each relaxed again in that functional, on its own lattice, and HSE06's are single points on the r²SCAN+rVV10 structures. Energies, gaps and charges are taken on four k-points that include Γ, after a search for lower electronic states, which also tries spin in the main method, and in the others if the gap is narrow. A gap is between the last filled and the first empty level there, a defect's included. The smooth cutoff is centred at 570 eV, or 510 eV in HSE06. The cell's edges are free and its angles held, but for the monoclinic phase's own. The polar phase's long axis is a, its polar and spacer layers alternate along b, and its polar axis is c. Space groups are those of the pure oxides. Each phase was tested for a plateau by relaxing its atoms further, towards 0.001 eV/Å, and then its cell if they moved, and any fall of over 0.5 meV per formula unit was kept. The cations are in one fixed quasi-random arrangement. Coordinations are Hoppe's effective ones, with their weighted bond lengths. The search for the tetragonal phase leans against forms in which Hf and Zr lose their eighth bond, and of two searches for a sevenfold phase, one that keeps it whole is preferred to one that half collapses. Two cells' levels are lined up by the mean electrostatic potential at their O atoms. There is no vibrational, surface or interface energy.", "known_errors": ["The checks against measurements give mean differences, for r²SCAN+rVV10 unless another method is named. Our marks were set beforehand. A value's is in brackets, and changes between compositions or stresses have to be within 50% of their size, with 80% going the right way.", "The polar phase's lattice constants, against measured ones of HfO2 with Ce, Y or Zr and of ZrO2: 0.6% off on 16 values (mark 1%). This met our marks.", "The HSE06 gap, against a film of Hf0.5Zr0.5O2: 6% too high on 1 value (mark 10%). This met our marks.", "The tetragonal phase's energy over the monoclinic's at 0 K, against the heats of that change in hot HfO2 and ZrO2: 28% too high on 2 values (mark 30%); the change is 98% off. This missed our marks.", "Whether the dopants with which one lab found a high remanent polarisation (Y, La, Sr, Ba, Nd, Sm and Er) favour polar over monoclinic HfO2, at 6.25%, more than those with a low one (Al, Ga, In, Mg, Co and Ni): 42 of 42 pairs go the right way. This met our marks. The order within either group wasn't tested.", "Which way HfO2's phases move with more Y, Sr, Ba, Mg or Ce, against experiment: 5 of 6 go the right way. This met our marks. The wrong one is Mg's.", "Other dopants weren't checked, nor the effects of vacancies or strain.", "VASP's r²SCAN+rVV10 differs by 6% on 23 energies (of 36 meV per formula unit on average).", "In undoped crystals, on 33 energies (of 47 meV per formula unit on average), the differences from the RPA are 6% for r²SCAN+rVV10, 33% for r²SCAN, 13% for PBEsol, 35% for LDA and 50% for HSE06.", "A doped cell's stress-free phases are searched twice, the second time harder. So a lower form may remain.", "Another quasi-random arrangement of the dopants changed 84 energies between phases by 24% on average, and 28 meV per formula unit at most."], "doubts": ["Some of these results are doubtful; see the notes after them."], "energy_over_the_polar_phase_meV_per_formula_unit": {"monoclinic (P2₁/c)": {"r²SCAN+rVV10": -29.3, "r²SCAN": -38.4, "PBEsol": -44.7, "LDA": -40.0, "HSE06": -44.6, "methods_agree_on_the_sign": "yes"}, "antipolar orthorhombic (Pbca)": {"r²SCAN+rVV10": 19.8, "r²SCAN": 34.0, "PBEsol": 19.8, "LDA": 10.4, "HSE06": 41.3, "methods_agree_on_the_sign": "yes"}, "tetragonal (P4₂/nmc)": {"r²SCAN+rVV10": -34.7, "r²SCAN": -32.9, "PBEsol": -29.6, "LDA": -31.3, "HSE06": -30.3, "methods_agree_on_the_sign": "yes"}, "non-polar orthorhombic (Pbcn)": {"r²SCAN+rVV10": 9.0, "r²SCAN": -15.9, "PBEsol": 8.5, "HSE06": -32.1, "methods_agree_on_the_sign": "no among these, but there is no value in LDA"}}, "lowest_of_these": {"r²SCAN+rVV10": "tetragonal", "r²SCAN": "monoclinic", "PBEsol": "monoclinic", "LDA": "monoclinic", "HSE06": "monoclinic"}, "r²SCAN+rVV10_over_the_polar_phase_in_two_other_quasi_random_arrangements_searched_once_meV_per_formula_unit": [{"monoclinic": -44.8, "antipolar": 5.3, "tetragonal": -19.7, "Pbcn": 10.7}, {"monoclinic": -31.5, "antipolar": 19.6, "tetragonal": -21.2, "Pbcn": 11.9}], "changes": {"from": "HfO2, stress-free", "the monoclinic (P2₁/c) phase's energy over the polar phase's, in meV per formula unit": {"r²SCAN+rVV10": 14.9, "r²SCAN": 23.3, "PBEsol": 16.1, "LDA": 9.6, "HSE06": 24.7, "methods_agree_on_the_sign": "yes"}, "the antipolar orthorhombic (Pbca) phase's energy over the polar phase's, in meV per formula unit": {"r²SCAN+rVV10": 39.6, "r²SCAN": 50.0, "PBEsol": 36.5, "LDA": 29.0, "HSE06": 54.7, "methods_agree_on_the_sign": "yes"}, "the tetragonal (P4₂/nmc) phase's energy over the polar phase's, in meV per formula unit": {"r²SCAN+rVV10": -116.0, "r²SCAN": -115.6, "PBEsol": -104.9, "LDA": -99.6, "HSE06": -107.5, "methods_agree_on_the_sign": "yes"}, "the non-polar orthorhombic (Pbcn) phase's energy over the polar phase's, in meV per formula unit": {"r²SCAN+rVV10": -56.9, "r²SCAN": -36.3, "PBEsol": -54.1, "HSE06": -28.0, "methods_agree_on_the_sign": "yes among these, but there is no value in LDA"}, "the polar phase's gap, in eV": {"r²SCAN+rVV10": -0.33, "r²SCAN": -0.25, "PBEsol": -0.45, "LDA": -0.46, "HSE06": -0.38, "methods_agree_on_the_sign": "yes"}, "the polar phase's last filled and first empty levels, in eV": {"HSE06": [0.01, -0.37]}}, "phases": {"polar orthorhombic (Pca2₁)": {"search": "PET-MAD relaxed 51 starts, of which 39 kept this phase, and r²SCAN+rVV10 refined 2.", "r²SCAN+rVV10": {"a_b_c_A": [5.314, 4.985, 5.036], "volume_per_cation_site_A3": 33.35, "by_element": {"Si": {"coordination": 4.9, "bond_A": 1.764, "bader_charge_e": 3.3}, "Hf": {"coordination": 6.2, "bond_A": 2.109, "bader_charge_e": 2.73}, "Sn": {"coordination": 5.9, "bond_A": 2.057, "bader_charge_e": 2.61}, "O": {"coordination": 3.0, "bond_A": 2.066, "bader_charge_e": -1.38}}, "mean_anion_shifts_from_fluorite_A": {"tetragonal_along_a": 0.413, "polar_along_c": 0.155, "antipolar_along_c": 0.245}, "rms_shift_from_the_pure_phase_A": 0.28}, "r²SCAN": {"a_b_c_A": [5.354, 4.99, 5.055]}, "PBEsol": {"a_b_c_A": [5.304, 4.987, 5.033]}, "LDA": {"a_b_c_A": [5.229, 4.954, 4.986]}, "gap_eV": {"r²SCAN+rVV10": 4.65, "r²SCAN": 4.73, "PBEsol": 3.93, "LDA": 3.91, "HSE06": 5.76}}, "monoclinic (P2₁/c)": {"search": "PET-MAD relaxed 51 starts, of which 51 kept this phase, and r²SCAN+rVV10 refined 6.", "r²SCAN+rVV10": {"a_b_c_A": [5.337, 5.072, 5.086], "angles_deg": [90.0, 90.0, 98.6], "volume_per_cation_site_A3": 34.04, "by_element": {"Si": {"coordination": 4.9, "bond_A": 1.782, "bader_charge_e": 3.29}, "Hf": {"coordination": 6.4, "bond_A": 2.11, "bader_charge_e": 2.72}, "Sn": {"coordination": 6.3, "bond_A": 2.087, "bader_charge_e": 2.62}, "O": {"coordination": 3.1, "bond_A": 2.073, "bader_charge_e": -1.38}}}, "r²SCAN": {"a_b_c_A": [5.355, 5.088, 5.099], "angles_deg": [90.0, 90.0, 98.7]}, "PBEsol": {"a_b_c_A": [5.323, 5.072, 5.103], "angles_deg": [90.0, 90.0, 99.0]}, "LDA": {"a_b_c_A": [5.263, 5.026, 5.066], "angles_deg": [90.0, 90.0, 98.9]}, "gap_eV": {"r²SCAN+rVV10": 4.41, "r²SCAN": 4.4, "PBEsol": 3.67, "LDA": 3.66, "HSE06": 5.52}, "last_filled_and_first_empty_levels'_shifts_from_the_polar_phase_eV": {"HSE06": [0.02, -0.23]}}, "antipolar orthorhombic (Pbca)": {"search": "PET-MAD relaxed 51 starts, of which 51 kept this phase, and r²SCAN+rVV10 refined 2.", "r²SCAN+rVV10": {"a_b_c_A": [5.182, 4.969, 5.047], "volume_per_cation_site_A3": 32.49, "by_element": {"Si": {"coordination": 4.7, "bond_A": 1.767, "bader_charge_e": 3.27}, "Hf": {"coordination": 6.8, "bond_A": 2.129, "bader_charge_e": 2.73}, "Sn": {"coordination": 6.7, "bond_A": 2.122, "bader_charge_e": 2.6}, "O": {"coordination": 3.2, "bond_A": 2.086, "bader_charge_e": -1.38}}}, "r²SCAN": {"a_b_c_A": [5.192, 4.983, 5.063]}, "PBEsol": {"a_b_c_A": [5.183, 4.971, 5.046]}, "LDA": {"a_b_c_A": [5.141, 4.929, 4.999]}, "gap_eV": {"r²SCAN+rVV10": 4.29, "r²SCAN": 4.26, "PBEsol": 3.58, "LDA": 3.66, "HSE06": 5.4}, "last_filled_and_first_empty_levels'_shifts_from_the_polar_phase_eV": {"HSE06": [0.2, -0.17]}}, "tetragonal (P4₂/nmc)": {"search": "PET-MAD relaxed 67 starts, of which 67 kept this phase, and r²SCAN+rVV10 refined 9.", "r²SCAN+rVV10": {"a_b_c_A": [5.231, 5.032, 5.028], "volume_per_cation_site_A3": 33.08, "by_element": {"Si": {"coordination": 4.0, "bond_A": 1.657, "bader_charge_e": 3.32}, "Hf": {"coordination": 6.3, "bond_A": 2.118, "bader_charge_e": 2.74}, "Sn": {"coordination": 6.2, "bond_A": 2.091, "bader_charge_e": 2.6}, "O": {"coordination": 2.9, "bond_A": 2.062, "bader_charge_e": -1.38}}, "rms_shift_from_the_pure_phase_A": 0.3, "share_of_Hf_and_Zr_with_eight_bonds_of_those_that_vacancies_allow": 0.54}, "r²SCAN": {"a_b_c_A": [5.266, 5.073, 5.039]}, "PBEsol": {"a_b_c_A": [5.241, 5.064, 5.03]}, "LDA": {"a_b_c_A": [5.165, 4.994, 4.99]}, "gap_eV": {"r²SCAN+rVV10": 4.26, "r²SCAN": 4.26, "PBEsol": 3.57, "LDA": 3.58, "HSE06": 5.35}, "last_filled_and_first_empty_levels'_shifts_from_the_polar_phase_eV": {"HSE06": [-0.1, -0.52]}}, "non-polar orthorhombic (Pbcn)": {"search": "PET-MAD relaxed 51 starts, of which 51 kept this phase, and r²SCAN+rVV10 refined 2.", "r²SCAN+rVV10": {"a_b_c_A": [5.626, 4.869, 5.14], "volume_per_cation_site_A3": 35.2, "by_element": {"Si": {"coordination": 5.8, "bond_A": 1.831, "bader_charge_e": 3.31}, "Hf": {"coordination": 5.8, "bond_A": 2.077, "bader_charge_e": 2.74}, "Sn": {"coordination": 5.9, "bond_A": 2.056, "bader_charge_e": 2.62}, "O": {"coordination": 2.8, "bond_A": 2.048, "bader_charge_e": -1.38}}}, "r²SCAN": {"a_b_c_A": [5.668, 4.866, 5.162]}, "PBEsol": {"a_b_c_A": [5.632, 4.874, 5.14]}, "gap_eV": {"r²SCAN+rVV10": 4.73, "r²SCAN": 4.65, "PBEsol": 4.01, "HSE06": 5.87}, "last_filled_and_first_empty_levels'_shifts_from_the_polar_phase_eV": {"HSE06": [-0.17, -0.06]}}}, "r²SCAN+rVV10_structure_of_the_polar_phase": {"cell_A": [[10.627, 0.0, 0.0], [0.0, 9.971, 0.0], [0.0, 0.0, 10.072]], "fractional_positions": {"Si": "0.0282 0.9872 0.9994; 0.5238 0.5123 0.5183", "Hf": "0.0209 0.0092 0.4906; 0.9898 0.2256 0.2274; 0.9771 0.2302 0.7486; 0.0119 0.5047 0.9988; 0.0007 0.4938 0.5045; 0.9887 0.7503 0.2441; 0.9914 0.7497 0.7543; 0.2483 0.0184 0.2464; 0.2302 0.0072 0.7597; 0.2840 0.2615 0.0199; 0.2648 0.2477 0.5085; 0.2241 0.4999 0.7518; 0.2685 0.7406 0.9983; 0.2544 0.7438 0.4945; 0.5081 0.0079 0.0087; 0.5085 0.0051 0.4981; 0.5017 0.2766 0.2791; 0.4845 0.2481 0.7458; 0.5245 0.5154 0.9861; 0.4802 0.7330 0.2528; 0.7267 0.9935 0.2469; 0.7212 0.0049 0.7491; 0.7612 0.2449 0.9925; 0.7701 0.2309 0.4849; 0.7375 0.4992 0.2431; 0.7421 0.5091 0.7373; 0.7685 0.7503 0.9978; 0.7741 0.7491 0.5071", "Sn": "0.2132 0.5049 0.2619; 0.4714 0.7451 0.7437", "O": "0.1575 0.1468 0.1213; 0.1161 0.1456 0.3704; 0.1392 0.1424 0.6284; 0.0705 0.0999 0.8735; 0.0751 0.3990 0.1679; 0.1768 0.4085 0.4365; 0.0662 0.3990 0.6755; 0.1778 0.4002 0.9248; 0.1428 0.6448 0.1276; 0.0870 0.6332 0.3788; 0.1422 0.6380 0.6269; 0.1093 0.6391 0.8780; 0.0698 0.9148 0.1525; 0.1742 0.9007 0.4011; 0.0750 0.9008 0.6580; 0.1688 0.9002 0.9266; 0.4090 0.1312 0.1372; 0.3649 0.1270 0.3814; 0.3881 0.1059 0.6314; 0.3417 0.1193 0.8848; 0.3334 0.3659 0.1910; 0.4376 0.3801 0.4445; 0.3186 0.3441 0.6794; 0.4321 0.3555 0.9170; 0.4039 0.6229 0.1013; 0.3263 0.6371 0.3429; 0.4108 0.6115 0.5906; 0.3590 0.6120 0.8545; 0.3273 0.8618 0.1545; 0.4190 0.8517 0.4140; 0.3147 0.8443 0.6673; 0.4211 0.8556 0.9082; 0.6590 0.1252 0.1143; 0.6095 0.1242 0.3689; 0.6356 0.1417 0.6187; 0.5896 0.1345 0.8714; 0.5847 0.3940 0.1418; 0.6718 0.3648 0.3799; 0.5682 0.4101 0.6515; 0.6789 0.4023 0.8975; 0.6488 0.6383 0.1179; 0.5692 0.5903 0.3685; 0.6498 0.6162 0.5899; 0.6113 0.6470 0.8507; 0.5703 0.8937 0.1680; 0.6692 0.8865 0.4151; 0.5713 0.8919 0.6603; 0.6756 0.9062 0.9224; 0.9210 0.0985 0.0783; 0.8655 0.1007 0.3495; 0.8888 0.1029 0.6067; 0.8273 0.1375 0.8419; 0.8336 0.3410 0.1570; 0.9290 0.3377 0.4047; 0.8251 0.3539 0.6424; 0.9276 0.3511 0.9093; 0.8961 0.6080 0.1273; 0.8413 0.6048 0.3794; 0.8967 0.6162 0.6294; 0.8610 0.6172 0.8749; 0.8239 0.8406 0.1720; 0.9291 0.8468 0.4192; 0.8218 0.8444 0.6816; 0.9354 0.8666 0.9286"}}, "notes_on_the_results": {"doubts": ["The cell that is listed as the polar phase is strongly distorted, and lies 33% of the way to the tetragonal phase. The other energies count from it.", "The cell that is listed as tetragonal is so only on average. It has distorted with the cell's own period, and only 54% of the Hf and Zr that could have eight bonds keep them. An undistorted tetragonal phase would lie higher.", "In LDA, the Pbcn phase relaxed to a structure nearer to the tetragonal phase. It ended 0.28 Å rms from the pure tetragonal phase, with 0 atoms over 0.7 Å from its sites, and 9% of the way to the Pbcn phase."]}, "run_times": ["one phase's search with PET-MAD, and its r²SCAN+rVV10 relaxations in our DFT code, 20 runs (96 atoms): 167 to 951 s each on 8 vCPUs (AMD EPYC, AMD EPYC 9755, Intel Xeon, Intel Xeon 6975P-C).", "tighter r²SCAN+rVV10 relaxations of the phases in our DFT code, 15 runs (96 atoms): 66 to 135 s each on 8 vCPUs (AMD EPYC 9755, Intel Xeon 6975P-C).", "r²SCAN+rVV10 single points in our DFT code, with a search for lower electronic states and Bader charges (96 atoms): 2,496 s on 8 vCPUs (AMD EPYC 9755).", "the phases, bands and saddle relaxed again in r²SCAN, in our DFT code, with steps from PET-MAD (96 atoms): 3,063 s on 8 vCPUs (AMD EPYC 9755).", "tighter r²SCAN relaxations of the phases in our DFT code (96 atoms): 442 s on 8 vCPUs (AMD EPYC 9755).", "r²SCAN single points in our DFT code, with a search for lower electronic states (96 atoms): 1,291 s on 8 vCPUs (AMD EPYC 9755).", "the phases, bands and saddle relaxed again in PBEsol, in our DFT code, with steps from PET-MAD (96 atoms): 3,069 s on 8 vCPUs (AMD EPYC 9755).", "tighter PBEsol relaxations of the phases in our DFT code (96 atoms): 286 s on 8 vCPUs (AMD EPYC 9755).", "PBEsol single points in our DFT code, with a search for lower electronic states (96 atoms): 243 s on 8 vCPUs (AMD EPYC 9755).", "the phases, bands and saddle relaxed again in LDA, in our DFT code, with steps from PET-MAD (96 atoms): 3,498 s on 8 vCPUs (AMD EPYC 9755).", "tighter LDA relaxations of the phases in our DFT code (96 atoms): 246 s on 8 vCPUs (AMD EPYC 9755).", "LDA single points in our DFT code, with a search for lower electronic states (96 atoms): 242 s on 8 vCPUs (AMD EPYC 9755).", "HSE06 single points in our DFT code, with a search for lower electronic states, 2 runs (96 atoms): 79 to 101 s each on one H100.", "r²SCAN+rVV10 single points in our DFT code, with a search for lower electronic states, 2 runs (96 atoms): 377 to 453 s each on 8 vCPUs (AMD EPYC 9755)."]}